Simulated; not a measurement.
{"step": "AlH3(N(CH3)3)* → AlH3* + N(CH3)3*", "covered_by": "Cl*, 7 in the cell, or 6.8 a nm²", "face": "IrAl(110)", "about": "Part of a network of reactions for the thermal atomic layer deposition of IrAl on itself. The slab was cut from the crystal at rev-vdW-DF2's lattice (a = 3.006 Å), and is 6.5 Å thick, with its lowest 50% of atoms held and Al and Ir outermost. In rev-vdW-DF2 it had the lowest surface energy, by only 1 to 3%, of 8 endings of 5 low-index faces that aren't polar, each in its smallest cell, at chemical potentials midway between those of the film's equilibria with its two neighbouring solids. In rev-vdW-DF2's tests of this slab with Cl, CO and an adatom, a finer k-mesh than the energies' moved an energy of adsorption by up to 0.04 eV (2.2%), a wider cell (where the site was the same) by 0.02 eV (1.0%), and more held layers by 0.08 eV (4.1%), where the percentages are of those energies' mean size.", "method": "Plane-wave PAW DFT in our DFT code. rev-vdW-DF2 made the structures and vibrations, from starts that learned potentials proposed, and r²SCAN+rVV10, optB88-vdW and RPBE are single points on those structures. optB88-vdW is close kin to rev-vdW-DF2, so their agreement shows little. RPBE has no dispersion, so it binds large fragments too weakly, to the slab and to each other. A star marks what is adsorbed. Energies are electronic, with no zero-point energy unless they say so. PET-MAD ran with D3 dispersion. The slab is Al32Ir32, with its lowest 32 atoms held, in a cell of 1.02 nm² by 27.5 Å, with a dipole correction. Its k-mesh is 2×2 shifted for structures and 3×3 for energies, which are extrapolated from a Gaussian smearing of 0.2 eV. Each energy had a search for lower electronic states. rev-vdW-DF2's also tested for a magnet, and the other methods have spin only where it found one. In a bond or a structure the slab's atoms are marked (s) and the layer's (l), and z is from the slab's highest atom under the layer alone. Atoms count as bonded within 1.22 times the sum of their covalent radii plus 0.1 Å, and hollows of different stacking aren't told apart. Wavenumbers are with the slab held still, so by the reduced mass the stretch of a bond to one of its atoms is too low, by up to about half where that atom is much the lighter. The layer is held still too, so the stretch of a heavy atom's bond to one of its light atoms can be several times too low. The layer's copies are spectators, and whatever the equation names is added to them. Every structure has that same count, which stay whole on the slab but are arranged anew, and its energy is taken against the layer alone, as its own search arranged it, which needn't be the lowest way. What is added can squeeze the spectators into the rest of a small cell, which can cost more than on a wide face at this coverage. Only a metal atom that is added, bare or in a complex, may bond to spectators, and not if one of its ligands is their like. Any other bond to one counts as another species, and so as another step. Whether such a layer would form, or last at a process's temperature, isn't tested here. Each reactant and product is at its lowest found, in a cell of its own with the whole layer. But AlH3(N(CH3)3)* was sought by landing the free molecule, so a lower form may lie behind a barrier. A path may pass through such a form, and the values still count from the given one.", "the_layer_alone_in_rev-vdW-DF2": {"copies_by_their_bonds": {"Cl to 1 Al and 1 Ir": 4, "Cl to 2 Al and 1 Ir": 3}}, "search": "The learned potential PET-MAD began 18 scans and 40 guesses with the bonds half made, tried tops in 96 further arrangements of the spectators, and refined the lowest. DFT tried 4 of its lowest paths, and a lower one may exist. Moves between sites, of the spectators too, are taken to be faster than the step.", "known_errors": ["Against 15 barriers of small molecules on Ru, Rh, Ir and NiAl, derived from measurements (three are those of functionals that match molecular beams, one of them RPBE), the mean absolute error was 0.41 eV (46% of the mean size) in rev-vdW-DF2, 0.50 (55%) in r²SCAN+rVV10, 0.35 (39%) in optB88-vdW and 0.16 (18%) in RPBE. On average rev-vdW-DF2 put the 7 from the gas 0.56 eV (77%) too low, the 5 splittings on the surface 0.29 eV (31%) too low and the 3 recombinations 0.28 eV (22%) too high. In rev-vdW-DF2, 29 differences between them of over 0.2 eV (0.87 on average) were 58% off, and 86% had the right sign. So rev-vdW-DF2 missed our pass mark (0.2 eV and 25%, with differences under 50% off and 85% right in sign). RPBE met it. Trends between faces are barely tested. No measured case had a halogen, a precursor or a large ligand, or was on Mo or a silicide.", "In all 26 whole reactions that were checked against tabulated enthalpies (of metal halides, carbonyls and RuO₄), all four methods put the way from the gaseous precursor to the film too far uphill, by a mean 1.6 to 1.9 eV a molecule (47% to 57% of the mean size). Their spread doesn't show this error, and how it's shared among the steps is unknown.", "That check is of clean faces. Among spectators only two values were checked, water's binding among O on Ru and CO's barrier to burning among O on Rh (with 0.44 of a layer, against the measured 0.5), and the mean absolute error was 0.18 eV (20% of the mean size) in rev-vdW-DF2, 0.33 (37%) in r²SCAN+rVV10, 0.18 (21%) in optB88-vdW and 0.27 (30%) in RPBE. These are too few for a pass.", "A lower arrangement may exist. A fragment that is no step's reactant has seldom had such a start.", "Of 161 random states and tops on covered faces, a search twice as long from another seed found one lower by over 0.1 eV for 29 (18%), by 1.12 eV at most, and only a higher one for 25. It found one for 1 of the 2 that had none.", "In 14 random cases with no spin in the narrower cells, VASP's r²SCAN+rVV10 gave the saddles' heights over their two ends within 0.008 eV of this program's on average (1.0% of their mean size), and 0.04 eV at worst."], "outcome": "The top is a saddle that was converged on DFT's forces, with a negative curvature along its mode. DFT relaxations from its two sides gave the structures before and after it. Those could stop at 0.05 eV/Å, so either may be a shelf and no true minimum.", "top_above_the_reactants_eV": {"covered": {"rev-vdW-DF2": 0.89, "r²SCAN+rVV10": 1.08, "optB88-vdW": 0.89, "RPBE": 0.36, "range": "0.72 eV, 89% of their mean size (0.19 eV without RPBE)"}, "clean": {"rev-vdW-DF2": 0.89, "r²SCAN+rVV10": 1.0, "optB88-vdW": 0.88, "RPBE": 0.71}}, "top_above_the_free_molecule_eV": {"covered": {"rev-vdW-DF2": -2.35, "r²SCAN+rVV10": -2.6, "optB88-vdW": -2.33, "RPBE": -1.5, "range": "1.10 eV, 50% of their mean size (0.27 eV without RPBE)", "signs": "agree"}, "clean": {"rev-vdW-DF2": -2.77, "r²SCAN+rVV10": -3.23, "optB88-vdW": -2.61, "RPBE": -2.04}}, "rise_of_the_top_from_the_clean_face_eV": {"rev-vdW-DF2": 0.42, "r²SCAN+rVV10": 0.63, "optB88-vdW": 0.28, "RPBE": 0.54, "range": "0.35 eV, 75% of their mean size (0.35 eV without RPBE)", "signs": "agree"}, "rates": {"about": "By transition-state theory, at kT/h over the highest in free energy of the top and the two sides, with no tunnelling, diffusion or count of equivalent paths. Where two fragments meet, a constant is per site, and is to be multiplied by both coverages. The adsorbate's atoms vibrate harmonically on a rigid slab, with imaginary modes and those under 50 cm⁻¹ raised to that, which understates the entropy of what is loosely bound. They leave out the layer's own vibrations and the entropy of its arrangements. The products apart have no energy here, so no rise to them is counted.", "°C": [200, 300, 400], "forward": {"rev-vdW-DF2_zero_point_change_to_the_top_eV": -0.12, "rev-vdW-DF2_prefactor_over_the_top_at_300_°C_per_s": "8.6e+13", "log10_rate_constant_per_s": {"rev-vdW-DF2": [5.6, 7.1, 8.2], "r²SCAN+rVV10": [3.5, 5.4, 6.8], "optB88-vdW": [5.6, 7.1, 8.2], "RPBE": [11.2, 11.7, 12.2], "range": [7.7, 6.3, 5.4], "range_without_RPBE": [2.1, 1.7, 1.4]}}, "from_the_gas": {"about": "Of an ideal gas that is trapped at every collision, and then either leaves or takes this step, on 15 sites a nm². It assumes a free way to where the path begins, which may be a ready hole in the layer, so the real chance may be orders of magnitude lower.", "collisions_per_site_and_s_at_10_Pa": [8600.0, 7800.0, 7200.0], "log10_chance_per_collision_if_the_way_in_is_free": {"rev-vdW-DF2": [0.0, 0.0, 0.0], "r²SCAN+rVV10": [0.0, 0.0, 0.0], "optB88-vdW": [0.0, 0.0, 0.0], "RPBE": [0.0, 0.0, 0.0], "range": [0.0, 0.0, 0.0], "range_without_RPBE": [0.0, 0.0, 0.0]}}}, "in_rev-vdW-DF2": {"apart": {"AlH3(N(CH3)3)*": "Al to 1 Al and 2 Ir; H to 1 Al; H to 1 Ir (×2)"}, "along_the_path": {"before": {"eV_against_the_top_on_the_structures_mesh": -0.89, "parting_Al1–N6_Å": 2.01, "bonded": "Al to 1 Al and 2 Ir; H to 1 Al; H to 1 Ir (×2)"}, "top": {"eV_against_the_top_on_the_structures_mesh": 0.0, "parting_Al1–N6_Å": 3.43, "bonded": "Al to 2 Al and 2 Ir; H to 1 Ir (×2)"}, "after": {"eV_against_the_top_on_the_structures_mesh": -0.31, "parting_Al1–N6_Å": 4.69, "bonded": "Al to 2 Al and 2 Ir; H to 1 Ir (×2); Al to a spectator's Cl"}}, "at_the_top": {"bonds_to_the_slab_Å": {"Al1–Ir(s)": [2.49, 2.51], "Al1–Al(s)": [2.83, 3.09], "H16–Ir(s)": [1.64], "H17–Ir(s)": [1.65]}, "own_bonds_Å": {"C2–N6": 1.46, "N6–C7": 1.46, "N6–C11": 1.46, "Al1–H15": 1.56, "Al1–H16": 2.01, "Al1–H17": 1.95}, "bader_charge_e": 1.0, "bader_charges_e": {"Al1": 2.09, "C2": 0.33, "N6": -0.95, "C7": 0.33, "C11": 0.32}, "work_function_eV": {"the_layer_alone": 5.52, "with_it": 5.24}, "wavenumbers_cm-1": "33i 31 52 69 114 119 152 208 262 283 292 298 346 381 401 416 419 490 539 732 815 820 1017 1018 1031 1081 1082 1157 1248 1250 1389 1390 1424 1429 1430 1434 1451 1457 1458 1914 1962 1997 2833 2836 2846 2967 2971 2981 3016 3017 3028", "to_the_nearest_spectators_Å": ["H9–Cl(l) 2.75", "H16–Cl(l) 2.97", "H17–Cl(l) 3.06"], "structure_Å": "Al1 0.00 0.00 1.65; C2 1.71 0.03 5.08; H3 0.82 0.64 4.89; H4 1.82 -0.09 6.18; H5 2.59 0.58 4.71; N6 1.61 -1.25 4.40; C7 2.81 -2.05 4.64; H8 3.71 -1.50 4.32; H9 2.77 -2.99 4.08; H10 2.92 -2.29 5.72; C11 0.42 -1.98 4.83; H12 -0.48 -1.39 4.62; H13 0.45 -2.20 5.92; H14 0.35 -2.94 4.29; H15 -0.36 0.32 3.13; H16 -0.65 -1.86 1.26; H17 1.33 1.37 1.24; Al(s) -1.68 1.13 -0.34; Al(s) 1.91 -1.41 -0.33; Ir(s) -0.80 -1.34 -0.29; Ir(s) 1.01 1.12 -0.36; Cl(l) 1.58 -3.62 1.68; Cl(l) -1.79 -4.55 1.78; Cl(l) 1.86 4.35 1.73"}}, "doubts": ["The barrier to getting through the layer from the gas has no estimate here, and may be what limits this step.", "Some of these results are doubtful; see the notes after them."], "notes_on_the_results": {"doubts": ["On PET-MAD 12 of 56 starts of AlH3(N(CH3)3)* broke up, so it may split where it reaches the slab, as most of those starts put it in a ready hole in the layer. Its state is only the lowest that stayed whole.", "On PET-MAD 23 of 112 starts of AlH3(N(CH3)3)* on the clean face broke up, so it may split as it lands. Its state is only the lowest that stayed whole."]}, "run_times": ["a search for a fragment's layers with the learned potential PET-MAD (80 atoms): 2,032 s on 16 vCPUs (AMD EPYC).", "anneals by molecular dynamics, and relaxations with a learned potential, and not DFT (71 atoms): 90 s on one shared H100.", "relaxations with a learned potential, and not DFT (71 atoms): 3 s on one shared H100.", "rev-vdW-DF2 relaxation of a slab in our DFT code, 5 runs (71 atoms): 56 to 137 s each on 16 vCPUs (AMD EPYC, Intel Xeon).", "rev-vdW-DF2 single point on a slab in our DFT code, with a search for lower electronic states, 4 runs (71 to 88 atoms): 31 to 577 s each on 16 vCPUs (AMD EPYC, Intel Xeon).", "a search for a fragment's poses with the learned potential PET-MAD (81 atoms): 1,036 s on 16 vCPUs (Intel Xeon).", "a search for a step's saddles with the learned potential PET-MAD, 2 runs (81 to 88 atoms): 1,773 to 2,412 s each on 16 vCPUs (Intel Xeon).", "a search for a fragment's poses among spectators with the learned potential PET-MAD (88 atoms): 772 s on 16 vCPUs (AMD EPYC).", "rev-vdW-DF2 search for a saddle and its ends in our DFT code, with the learned potential PET-MAD choosing the steps (88 atoms): 4,111 s on 16 vCPUs (Intel Xeon).", "r²SCAN+rVV10 single point on a slab in our DFT code, with a search for lower electronic states, 2 runs (71 to 88 atoms): 165 to 275 s each on 16 vCPUs (Intel Xeon).", "optB88-vdW single point on a slab in our DFT code, with a search for lower electronic states, 2 runs (71 to 88 atoms): 39 to 66 s each on 16 vCPUs (AMD EPYC, Intel Xeon).", "RPBE single point on a slab in our DFT code, with a search for lower electronic states, 2 runs (71 to 88 atoms): 28 to 67 s each on 16 vCPUs (AMD EPYC, Intel Xeon).", "rev-vdW-DF2 force constants of an adsorbate by finite differences in our DFT code, 3 runs (88 atoms): 623 to 1,113 s each on 16 vCPUs (Intel Xeon)."]}